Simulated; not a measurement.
{"formula": "Ni9Se8", "space_group": "Fm-3m", "property": "relaxed structure and formation energy", "method": {"name": "r²SCAN", "program": "dft", "known_error": "On magnetic metals in our tests, it missed measured formation enthalpies by 0.08 eV per atom and volumes by 2% on average. Its competing phases and elements may have used any of our builds. Put on one zero, their energies agreed within 0.13 meV per atom in nine of ten, but about one magnetic run in fifty ended in another state."}, "notes": ["A learned potential took the relaxation's first steps, and DFT finished it. No distortion of lower symmetry was looked for, except any that an order of spins or orbitals brings, so the crystal may be unstable against one.", "The hull is built from a list of measured and predicted phases of these elements, in the same method. Most of those were relaxed by a learned potential and then loosely by DFT, which in a few left the potential's cell as it was.", "In our tests the cohesive energies of 22 transition metals missed by 0.4 eV per atom on average, and a compound carries its elements' errors in proportion.", "The states at the Fermi level are averaged over about 0.1 eV.", "A label such as Ni1 counts that element's sites, in the structure's order.", "The formation energy is relative to ferromagnetic fcc Ni and trigonal Se.", "r²SCAN can give a metal moments that are too large, or that the real one lacks, and can choose the wrong order."], "caution": "Some of these results are doubtful; see the notes after them.", "values": {"formation_energy_eV_per_atom": -0.308, "energy_above_hull_meV_per_atom": 22, "cohesive_energy_eV_per_atom": 3.96, "band_gap_eV": 0.0, "states_at_fermi_level_per_eV_per_atom": 0.69, "unenhanced_sommerfeld_coefficient_mJ_per_K2_per_mol_of_atoms": 1.63, "density_g_per_cm3": 6.68, "volume_Å3_per_atom": 16.95, "magnetic_order": "ferromagnetic", "kind_of_order_is_decided_in_this_method": true, "net_moment_μB_per_formula_unit": 3.99, "dimensions_of_bonding": 3, "is_polar": false, "nearest_neighbours_Å": {"Ni–Se": 2.3}, "neighbours": {"Ni1": "6 Se at 2.51 Å [NiSe₆ octahedron]", "Ni2": "4 Se (1 at 2.30 and 3 at 2.33 Å) and 3 Ni at 2.59 Å [NiSe₄ tetrahedron]", "Se1": "4 Ni at 2.30 Å", "Se2": "5 Ni (4 at 2.33 and 1 at 2.51 Å)"}, "lowest_mixture_of_other_formulas": [{"formula": "NiSe", "space_group": "P6_3/mmc", "share_of_atoms": 0.706, "formation_energy_eV_per_atom": -0.348, "structure_is_from": "the Materials Project"}, {"formula": "Ni3Se2", "space_group": "R32", "share_of_atoms": 0.294, "formation_energy_eV_per_atom": -0.289, "structure_is_from": "the Materials Project"}], "energy_above_that_mixture_meV_per_atom": 22}, "structure": {"cell": {"a": 10.485}, "sites": [["Ni", "4a", 0, 0, 0], ["Ni", "32f", 0.3765, 0.3765, 0.3765], ["Se", "8c", 0.25, 0.25, 0.25], ["Se", "24e", 0.2396, 0, 0]], "relaxed_in": "r²SCAN", "before_relaxation": {"source": "a calculated one from the Open Quantum Materials Database", "space_group": "Fm-3m", "cell": {"a": 10.489}, "sites": [["Ni", "4a", 0, 0, 0], ["Ni", "32f", 0.3765, 0.3765, 0.3765], ["Se", "8c", 0.25, 0.25, 0.25], ["Se", "24e", 0.2372, 0, 0]]}}, "notes_on_the_results": {"notes": ["Through its 6 Se, Ni1 shares corners with 24 Ni (Ni–Se–Ni 128°). Through its 4 Se, Ni2 shares edges with 3 Ni, and corners with 9 Ni (Ni–Se–Ni 104 to 128°).", "Learned potentials relaxed some other structures of this formula and put them higher, and DFT didn't calculate them, so one may still be lower. The nearest is in space group C222, and is estimated to lie about 10 meV per atom higher.", "The relaxed crystal is itself among the listed phases, one built by analogy.", "The Ni ions lie on a symmetry axis and, by a rough count from the net moment, may have their d level partly filled. Uniform strains that split it led to no clearly lower state, but no run started from a Jahn–Teller distortion that alternates from ion to ion. So r²SCAN could have missed a gap that needs such a distortion, or an order of the orbitals or charges."]}, "run_times": {"relaxation_and_ground_state": ["The learned potential PET-OMat, first guess at the structure, which DFT may not use (17 atoms): 10 s on 4 vCPUs (AMD EPYC).", "r²SCAN single point, 12 runs (17 atoms): from 13 s (3×3×3 k-mesh, spin-polarised) to 56 s (4×4×4 k-mesh, spin-polarised, light settings) on 4 vCPUs (AMD EPYC), summing to 6.4 min.", "r²SCAN single point, 29 runs (spin-polarised): from 16 s (17 atoms, 7×7×7 k-mesh) to 71 s (17 atoms, 6×6×6 k-mesh, light settings) on 16 vCPUs (AMD EPYC), summing to 17 min.", "r²SCAN relaxation (17 atoms, 5×5×5 k-mesh, spin-polarised, 5 steps): 15 s on 16 vCPUs (AMD EPYC).", "r²SCAN single point with band energies (17 atoms, 432 k-points, bands at 47 k-points, spin-polarised): 23 s on 16 vCPUs (AMD EPYC).", "Together these used 5.3 vCPU-hours."]}}